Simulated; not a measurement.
{"formula": "MnGa2Br4Cl4", "space_group": "C2/m", "property": "relaxed structure and formation energy", "method": {"name": "r²SCAN+U+rVV10 (U = 1.7 eV on Mn)", "program": "dft", "known_error": "On oxides and halides with a U in our tests, it missed measured formation enthalpies by 0.03 eV per atom and volumes by 2% on average. Its competing phases and elements may have used any of our builds. Put on one zero, their energies agreed within 0.13 meV per atom in nine of ten, but about one magnetic run in fifty ended in another state."}, "notes": ["A learned potential took the relaxation's first steps, and DFT finished it. No distortion of lower symmetry was looked for, except any that an order of spins or orbitals brings, so the crystal may be unstable against one.", "The hull is built from a list of measured and predicted phases of these elements, in the same method. Most of those were relaxed by a learned potential and then loosely by DFT, which in a few left the potential's cell as it was.", "The energies of the metals with a U, and of O₂, F₂ and Cl₂, each have a shift that is fitted to measured formation enthalpies.", "A label such as Cl1 counts that element's sites, in the structure's order.", "Our list of phases has no other structure of this formula, so none was compared.", "Its gap is called direct or indirect in the zone of the magnetic cell, which is twice as large as the crystal's primitive cell and folds its bands.", "In our tests on five chlorides and bromides, the gap in r²SCAN with a U was up to 1.5 eV too narrow.", "r²SCAN+U+rVV10 can choose the wrong magnetic order, or give one to a crystal that really has none."], "caution": "Some of these results are doubtful; see the notes after them.", "values": {"formation_energy_eV_per_atom": -1.201, "energy_above_hull_meV_per_atom": 5, "band_gap_eV": 3.45, "gap_is_direct": true, "least_direct_gap_eV": 3.45, "density_g_per_cm3": 3.53, "volume_Å3_per_atom": 28.08, "magnetic_order": "antiferromagnetic", "kind_of_order_is_decided_in_this_method": true, "net_moment_μB_per_formula_unit": 0.0, "dimensions_of_bonding": 1, "is_polar": false, "nearest_neighbours_Å": {"Ga–Cl": 2.14, "Ga–Br": 2.36, "Mn–Cl": 2.58}, "neighbours": {"Mn": "2 Cl at 2.58 Å and 4 Br at 2.69 Å [MnCl₂Br₄ octahedron, angles 86 to 94°]", "Ga": "2 Cl at 2.14 and 2.22 Å and 2 Br at 2.36 Å [GaCl₂Br₂ tetrahedron, angles 101 to 114°]", "Br": "1 Ga at 2.36 Å and 1 Mn at 2.69 Å (Ga–Br–Mn 86°)", "Cl1": "1 Ga at 2.22 Å and 1 Mn at 2.58 Å (Ga–Cl–Mn 129°)", "Cl2": "1 Ga at 2.14 Å"}, "shortest_distances_of_other_pairs_Å": {"Mn–Ga": 3.45}, "lowest_mixture_of_other_formulas": [{"formula": "GaBr3", "space_group": "P2_1/c", "share_of_atoms": 0.485, "formation_energy_eV_per_atom": -0.912, "structure_is_from": "the Materials Project"}, {"formula": "MnGa2Cl8", "space_group": "C2/c", "share_of_atoms": 0.333, "formation_energy_eV_per_atom": -1.399, "structure_is_from": "Alexandria"}, {"formula": "MnCl2", "space_group": "R-3m", "share_of_atoms": 0.182, "formation_energy_eV_per_atom": -1.635, "structure_is_from": "the Materials Project"}], "energy_above_that_mixture_meV_per_atom": 5}, "structure": {"cell": {"a": 12.975, "b": 7.748, "c": 6.179, "beta": 96.04}, "sites": [["Mn", "2a", 0, 0, 0], ["Ga", "4i", 0.1815, 0, 0.6304], ["Br", "8j", 0.0928, 0.2357, 0.7664], ["Cl", "4i", 0.1658, 0, 0.2699], ["Cl", "4i", 0.3443, 0, 0.7304]], "relaxed_in": "r²SCAN+U+rVV10 (U = 1.7 eV on Mn)", "before_relaxation": {"source": "a calculated one from the Open Quantum Materials Database", "space_group": "C2/m", "cell": {"a": 11.875, "b": 10.269, "c": 6.164, "beta": 96.62}, "sites": [["Mn", "2a", 0, 0, 0], ["Ga", "4i", 0.2029, 0, 0.6423], ["Br", "8j", 0.1003, 0.1789, 0.7742], ["Cl", "4i", 0.1861, 0, 0.2778], ["Cl", "4i", 0.3794, 0, 0.7655]]}}, "notes_on_the_results": {"notes": ["The lowest orders that were compared lie within 1 meV per magnetic atom of each other, so in this method the crystal would order only below about 10 K, if at all, unless other pairs of spins couple more strongly.", "The crystal's relaxation moved far from the starting structure.", "Through its 4 Br and 2 Cl, Mn shares edges with 2 Ga, and corners with 2 Ga. Through its 2 Br and 2 Cl, Ga shares an edge with 1 Mn, and a corner with 1 Mn.", "The strongest bonds, judged by their lengths, form chains, and the shortest contact between those is Br–Cl at 3.74 Å.", "The formation energy is relative to Mn's fitted energy, α-Ga, solid Br₂ and Cl₂'s fitted energy.", "Occupations of the d shells' natural orbitals, out of 1 for each spin, with U = 1.7 eV on Mn: Mn, majority 1.00 × 4, 0.99 and minority 0.11, 0.09, 0.02 × 2, 0.01."]}, "run_times": {"relaxation_and_ground_state": ["The learned potential PET-OMat, first guess at the structure, which DFT may not use (11 atoms): 13 s on 4 vCPUs (Intel Xeon).", "r²SCAN+U+rVV10 single point, 6 runs (11 atoms, spin-polarised): from 14 s (24 k-points, light settings) to 17 s (32 k-points, light settings) on 4 vCPUs (Intel Xeon), summing to 92 s.", "r²SCAN+U+rVV10 single point, 11 runs (spin-polarised, light settings): from 6 s (22 atoms, 15 k-points) to 15 s (22 atoms, 32 k-points) on 16 vCPUs (Intel Xeon), summing to 1.7 min.", "r²SCAN+U+rVV10 relaxation, 5 runs (spin-polarised): from 12 s (11 atoms, 30 k-points, 2 steps) to 26 s (22 atoms, 72 k-points, 2 steps) on 16 vCPUs (Intel Xeon), summing to 1.7 min.", "r²SCAN+U+rVV10 single point with band energies, 2 runs (22 atoms, 72 k-points, spin-polarised): 33 s (bands at 5 k-points) and 80 s (bands at 46 k-points) on 16 vCPUs.", "Together these used 92 vCPU-minutes."]}}